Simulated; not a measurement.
{"formula": "Fe(N2H4)(PO4)", "space_group": "Pccn", "property": "magnetic ground state among collinear orders", "method": {"name": "r²SCAN", "program": "dft", "known_error": "On insulators without a U in our tests, it told rightly whether a magnet has a net moment or is an antiferromagnet in 124 of 135, missed measured ordered moments by 0.4 μB on average, and gave an order to 9 of 22 that really have none. Its competing phases and elements may have used any of our builds. Put on one zero, their energies agreed within 0.13 meV per atom in nine of ten, but about one magnetic run in fifty ended in another state."}, "notes": ["The moments are spins alone, and a site's is that within a sphere whose radius is about 0.4 of its atom's shortest bond.", "A label such as O1 counts that element's sites, in the structure's order."], "caution": "Some of these results are doubtful; see the notes after them.", "values": {"magnetic_order": "antiferromagnetic", "kind_of_order_is_decided_in_this_method": true, "net_moment_μB_per_formula_unit": 0.0, "site_moments_μB": {"Fe": [3.92, -3.92], "O1": [0.09, -0.09], "O2": [0.08, -0.08]}, "list_of_orders": [{"order": "the ground state's order (spins opposed in all of the Fe–Fe pairs at 4.99 Å, none at 5.37 Å and all at 5.80 Å)", "energy_meV_per_magnetic_atom": -35}, {"order": "spins opposed in all of the Fe–Fe pairs at 4.99 Å, half at 5.37 Å and half at 5.80 Å", "energy_meV_per_magnetic_atom": -33}, {"order": "spins opposed in all of the Fe–Fe pairs at 4.99 Å, all at 5.37 Å and none at 5.80 Å", "energy_meV_per_magnetic_atom": -31}, {"order": "spins opposed in half of the Fe–Fe pairs at 4.99 Å, half at 5.37 Å and half at 5.80 Å", "energy_meV_per_magnetic_atom": -30}, {"order": "parallel spins", "energy_meV_per_magnetic_atom": 0}]}, "structure": {"cell": {"a": 6.34, "b": 7.704, "c": 8.661}, "sites": [["Fe", "4a", 0, 0, 0], ["P", "4c", 0.25, 0.25, 0.2411], ["O", "8e", 0.0598, 0.1997, 0.1396], ["O", "8e", 0.1894, 0.0928, 0.8405], ["N", "8e", 0.2336, 0.6572, 0.0787], ["H", "8e", 0.1135, 0.6368, 0.0021], ["H", "8e", 0.1805, 0.6219, 0.1857]], "relaxed_in": "r²SCAN", "starting_structure": "a measured one from the Crystallography Open Database"}, "ground_state": {"method": "r²SCAN", "program": "dft", "energy_above_hull_meV_per_atom": 92}, "notes_on_the_results": {"notes": ["By their coarse meshes of k-points, the list's energies can be several meV off.", "Spins are opposed in all of the Fe–Fe pairs at 4.99 Å and in none at 5.37 Å. The spins form alternating (010) layers, 3.9 Å apart.", "This is the lowest state found from 15 collinear starts. The list's distances and energies, per Fe, are from rougher runs with fewer k-points, on the structure relaxed from parallel spins. With the two compared states relaxed and with the full k-points, this state lies 36 meV per Fe below parallel spins. The list leaves out further states, from −27 up.", "Without a U, the gap in r²SCAN of a compound with moments on an open d shell can be several times too narrow."]}}